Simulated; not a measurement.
{"formula": "La2MgTe4", "space_group": "I-42d", "property": "dielectric response", "method": {"name": "r²SCAN perturbation theory for the field, and r²SCAN+rVV10 finite displacements for the vibrations, at 0 K", "program": "dft", "known_error": "In our tests against measurements, in r²SCAN, electronic permittivities of main-group and closed-shell compounds were typically 4% too high (65 crystals)."}, "notes": ["In our tests on crystals that have gaps under 1.5 eV and no Pb or Bi, the electronic permittivity was up to 40% off.", "The indices and the reflectance, at normal incidence, hold well below the gap and above the vibrations, and the polarisability is by Clausius and Mossotti's relation. A single permittivity is a mean over directions, and the single index and the reflectance follow from the mean electronic permittivity. The principal indices are listed lowest first, and the birefringence is their spread.", "Tensors have x along a and y in the plane of a and b, and a Born tensor is that of the atom at its site's listed position, with a row for each direction of the field.", "The listed frequencies are harmonic, at Γ and transverse, with each degenerate set given once, and a negative one is imaginary. Stability away from Γ wasn't calculated.", "The values leave out spin–orbit coupling.", "The remaining notes are on the crystal's structure and ground state.", "The gap in r²SCAN+rVV10 is typically 20 to 30% too narrow, by our tests.", "With spin–orbit coupling a gap in r²SCAN+rVV10 is usually too narrow, so it needn't be nearer the real one than the gap without."], "caution": "Some of these results are doubtful; see the notes after them.", "structure": {"cell": {"a": 9.357, "c": 10.041}, "sites": [["Mg", "4a", 0, 0, 0], ["La", "8d", 0.379, 0.25, 0.125], ["Te", "16e", 0.0692, 0.1986, 0.3058]], "relaxed_in": "r²SCAN+rVV10", "starting_structure": "a guess, made by putting other elements into a known structure and scaling its cell"}, "values": {"static_permittivity": null, "electronic_permittivity": 10.1, "ionic_permittivity": null, "refractive_index": 3.18, "principal_refractive_indices": [3.17, 3.18, 3.18], "birefringence": 0.011, "reflectance_below_the_gap": 0.272, "electronic_polarisability_Å3_per_formula_unit": 39.5, "static_permittivity_tensor": null, "electronic_permittivity_tensor": [[10.1, 0, 0], [0, 10.1, 0], [0, 0, 10.0]], "born_charges_e": [{"site": "Mg", "mean": 2.91, "tensor": [[2.95, -0.02, 0], [0.02, 2.95, 0], [0, 0, 2.84]]}, {"site": "La", "mean": 4.21, "tensor": [[4.14, 0, 0], [0, 4.48, 0.21], [0, 0.19, 4.02]]}, {"site": "Te", "mean": -2.83, "tensor": [[-3.18, 0.17, 0.22], [0.24, -2.6, 0.05], [0.47, 0.21, -2.72]]}], "infrared_active_frequencies_cm-1": [-66, 49, 58, 65, 77, 80, 83, 98, 108, 122, 130, 145, 150, 177, 188], "permittivity_that_each_adds": null, "other_optical_frequencies_cm-1": [-87, 53, 60, 72, 75, 76, 95, 104, 115, 119, 120, 125, 140, 147], "highest_polar_longitudinal_frequency_cm-1": 214}, "ground_state": {"method": "r²SCAN+rVV10", "program": "dft", "energy_above_hull_meV_per_atom": 87, "magnetic_order": "none"}, "notes_on_the_results": {"notes": ["The least direct gap is only 1.34 eV in r²SCAN+rVV10, whose gaps are usually too narrow, so the electronic permittivity and the figures that grow with it may be too large. In our tests r²SCAN's ε∞ was 7% above measurement in GaAs, but 29% in Cu₂O, whose band edge has d states.", "The static permittivity is too unsure to count as a result. A vibration at Γ is imaginary, at 87i cm⁻¹, so in r²SCAN+rVV10 the crystal would distort, unless zero-point motion or heat holds it. The ions' response holds only at a minimum. Moving the atoms along the vibration at 87i cm⁻¹ would lower the space group to I2_12_12_1. From the electrons and the real vibrations alone, the static permittivity would be 22.8 in the plane of a and b and 21.4 along c, with a mean of 22.4. That leaves out a polar vibration that came out imaginary or at zero, so a real crystal's value may be far higher for a field along that vibration's dipole.", "The lowest optical vibration's kinetic energy is 98% Mg, and the highest one's 90% Mg."]}, "run_times": {"this_property": ["r²SCAN+rVV10 finite-difference Γ-point phonons with their ground state (14 atoms, 75 k-points): 3.7 min on 16 vCPUs (Intel Xeon).", "r²SCAN DFPT permittivity and Born charges with their ground state (14 atoms, 75 k-points, further k-points of its own for the field's response): 60 s on 16 vCPUs (Intel Xeon).", "Together these used 75 vCPU-minutes."]}}